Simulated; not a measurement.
{"formula": "AgZn2GaSe4", "space_group": "I-42m", "property": "phonon spectrum", "method": {"name": "harmonic phonons by finite displacements in r²SCAN", "program": "The DFT code for the forces and phonopy 4.13 for the interpolation, with our own scripts for the force constants and sums", "known_error": "In our tests of r²SCAN on insulators without moments, the highest optical frequency at Γ, without any longitudinal shift, was typically 1.3% from the measured one (91 crystals) and the entropy at 298 K 1.2% (62), with nine in ten within about 6 and 4%, but one soft polar mode was 30% too low."}, "notes": ["The force constants are from frozen waves at 4 distinct wavevectors, on a superlattice that is at least 11 Å across.", "The LO–TO splitting is from Born charges and ε∞ found by perturbation theory with r²SCAN.", "The optical frequencies at Γ are without the shift of the longitudinal modes.", "The sums over the modes are given whether or not the crystal survives to each temperature, and leave out anharmonicity and thermal expansion.", "An instability between the calculated wavevectors could be missed, as could a weak one to a uniform strain.", "The Debye temperature is that of a Debye spectrum with the same mean frequency, and can lie far from the usual one, which rests on the sound waves.", "The dispersion's lines are in the reciprocal axes of the conventional cell, and run from Γ up to the wave that doubles the primitive cell. A point with * is interpolated, which is least sure for the lowest branches, and can make a real mode imaginary. At ζ = 0 the longitudinal modes have their shift for that direction.", "Wavevectors q are in the reciprocal axes of the conventional cell.", "The remaining notes are on the crystal's structure and ground state.", "r²SCAN puts Cu's and Ag's filled d levels too high, so such a compound's gap is typically 0.6 to 1.1 eV too narrow, and can close."], "caution": "The crystal's structure or ground state is in some doubt; see the notes after the results.", "values": {"has_imaginary_modes": false, "highest_frequency_cm-1": 268, "optical_frequencies_at_gamma_cm-1": [46, 46, 62, 77, 91, 91, 144, 144, 162, 169, 174, 189, 194, 194, 201, 204, 204, 208, 240, 240, 250], "highest_longitudinal_frequency_at_gamma_cm-1": 268, "frequencies_at_zone_boundary_cm-1": {"q = (1/2, 1/2, 0)": [39, 42, 44, 49, 54, 58, 78, 83, 127, 131, 141, 157, 164, 180, 184, 191, 196, 198, 205, 212, 215, 244, 246, 255], "q = (0, 0, 1)": [40, 40, 51, 57, 57, 67, 70, 70, 110, 113, 149, 149, 168, 188, 190, 192, 192, 193, 208, 208, 227, 246, 246, 266], "q = (1/2, 0, 1/2)": [42, 44, 50, 63, 68, 74, 84, 86, 113, 116, 140, 144, 168, 172, 182, 185, 199, 200, 202, 219, 223, 246, 248, 256]}, "dispersion_cm-1": {"(ζ, 0, 0)": {"ζ = 0": [0, 0, 0, 46, 46, 62, 77, 91, 92, 144, 147, 162, 169, 174, 189, 194, 194, 201, 204, 208, 219, 240, 250, 260], "ζ = 1/4*": [29, 32, 48, 51, 54, 67, 74, 89, 91, 137, 142, 160, 169, 174, 186, 186, 196, 200, 203, 214, 222, 243, 248, 258], "ζ = 1/2*": [41, 49, 50, 59, 70, 77, 82, 82, 103, 131, 132, 146, 166, 173, 182, 186, 199, 200, 202, 219, 223, 246, 250, 254], "ζ = 3/4*": [42, 45, 52, 62, 67, 69, 71, 77, 118, 118, 139, 145, 170, 172, 187, 189, 197, 201, 207, 214, 222, 246, 249, 260], "ζ = 1": [40, 40, 51, 57, 57, 67, 70, 70, 110, 113, 149, 149, 168, 188, 190, 192, 192, 193, 208, 208, 227, 246, 246, 266]}, "(ζ, ζ, 0)": {"ζ = 0": [0, 0, 0, 46, 46, 62, 77, 91, 92, 144, 147, 162, 169, 174, 189, 194, 194, 201, 204, 208, 219, 240, 250, 260], "ζ = 1/8*": [20, 24, 38, 46, 51, 64, 75, 90, 91, 141, 142, 163, 170, 173, 188, 191, 192, 202, 204, 210, 220, 241, 249, 259], "ζ = 1/4*": [34, 43, 47, 47, 69, 70, 79, 83, 87, 137, 138, 162, 169, 173, 185, 189, 191, 203, 206, 212, 220, 243, 249, 256], "ζ = 3/8*": [41, 45, 45, 48, 63, 65, 75, 83, 108, 136, 140, 158, 167, 176, 184, 190, 194, 201, 208, 211, 216, 245, 247, 254], "ζ = 1/2": [39, 42, 44, 49, 54, 58, 78, 83, 127, 131, 141, 157, 164, 180, 184, 191, 196, 198, 205, 212, 215, 244, 246, 255]}, "(0, 0, ζ)": {"ζ = 0": [0, 0, 0, 46, 46, 62, 77, 91, 91, 144, 144, 166, 169, 174, 194, 194, 201, 204, 204, 205, 208, 240, 240, 268], "ζ = 1/4*": [16, 16, 29, 47, 47, 62, 76, 88, 88, 145, 145, 162, 169, 175, 194, 194, 195, 205, 205, 207, 213, 241, 241, 268], "ζ = 1/2*": [29, 29, 50, 50, 50, 67, 72, 82, 82, 147, 147, 150, 168, 178, 191, 193, 193, 203, 206, 206, 220, 243, 243, 267], "ζ = 3/4*": [37, 37, 52, 54, 54, 69, 74, 74, 88, 133, 149, 149, 168, 183, 190, 193, 193, 198, 208, 208, 225, 245, 245, 266], "ζ = 1": [40, 40, 51, 57, 57, 67, 70, 70, 110, 113, 149, 149, 168, 188, 190, 192, 192, 193, 208, 208, 227, 246, 246, 266]}}, "density_of_states": {"bin_width_cm-1": 20, "percent_of_modes": [0, 3, 14, 12, 6, 2, 7, 5, 9, 13, 14, 2, 12, 1]}, "mean_frequency_cm-1": 146, "mean_frequency_by_element_cm-1": {"Ag": 80, "Zn": 139, "Ga": 178, "Se": 158}, "debye_temperature_of_the_mean_frequency_K": 280, "widest_gap_cm-1": 13, "branch_groups": [{"branches": 21, "range_cm-1": [0, 227], "kinetic_energy_percent": {"Se": 51, "Zn": 28, "Ag": 14}}, {"branches": 3, "range_cm-1": [240, 268], "kinetic_energy_percent": {"Ga": 53, "Se": 45}}], "zero_point_energy_meV_per_atom": 27.1, "vibrational_free_energy_meV_per_atom": {"50 K": 26, "100 K": 21, "200 K": -3, "298 K": -37, "600 K": -187, "1000 K": -444}, "vibrational_entropy_J_per_K_mol_atoms": {"50 K": 6.0, "100 K": 15.1, "200 K": 29.0, "298 K": 38.3, "600 K": 55.3, "1000 K": 67.9}, "isochoric_heat_capacity_J_per_K_mol_atoms": {"50 K": 9.2, "100 K": 17.1, "200 K": 22.4, "298 K": 23.7, "600 K": 24.6, "1000 K": 24.8}, "isochoric_specific_heat_at_298_K_J_per_g_K": 0.304, "mean_on_site_force_constant_N_per_m": {"Ag": 56, "Zn": 90, "Ga": 157, "Se": 136}, "rms_displacement_along_one_axis_at_298_K_Å": {"Ag": 0.154, "Zn": 0.121, "Ga": 0.103, "Se": 0.105}, "rms_displacement_along_one_axis_at_0_K_Å": {"Ag": 0.052, "Zn": 0.05, "Ga": 0.044, "Se": 0.043}, "rms_displacement_by_axis_at_298_K_Å": {"Ag": {"c": 0.158, "perpendicular to c": 0.152}, "Zn": {"c": 0.122, "perpendicular to c": 0.12}, "Ga": {"c": 0.099, "perpendicular to c": 0.105}, "Se": {"c": 0.107, "perpendicular to c": 0.104}}}, "structure": {"cell": {"a": 5.823, "c": 11.212}, "sites": [["Ag", "2a", 0, 0, 0], ["Zn", "4d", 0, 0.5, 0.25], ["Ga", "2b", 0, 0, 0.5], ["Se", "8i", 0.2346, 0.2346, 0.3707]], "relaxed_in": "r²SCAN", "starting_structure": "a calculated one from the Materials Project"}, "ground_state": {"method": "r²SCAN", "program": "dft", "energy_above_hull_meV_per_atom": 9, "magnetic_order": "none"}, "notes_on_the_results": {"notes": ["The zone's boundary is listed only where a wave doubles the cell. The softest mode there has 58% of its kinetic energy on Ag and 33% on Se, and moves the atoms mostly perpendicular to c. Ag moves furthest.", "The remaining notes are on the crystal's structure and ground state.", "Learned potentials relaxed some other structures of this formula and put them higher, and DFT didn't calculate them, so one may still be lower."]}, "run_times": {"this_property": ["r²SCAN single point, 11 runs (8 atoms, 128 k-points): 16 to 32 s each on 4 vCPUs (AMD EPYC), summing to 5.0 min.", "r²SCAN single point, 24 runs (16 atoms, 64 k-points): 17 to 58 s each on 16 vCPUs, summing to 8.7 min.", "r²SCAN DFPT permittivity and Born charges with their ground state (8 atoms, 147 k-points, 8×8×8 k-mesh for the density and further k-points of its own for the field's response): 54 s on 16 vCPUs (AMD EPYC).", "phonopy, phonon spectrum and thermal properties from given force constants (8 atoms): 2 s on 4 vCPUs (AMD EPYC).", "phonopy, phonon density of states from given force constants (8 atoms): 1 s on 4 vCPUs (AMD EPYC).", "phonopy, phonon dispersion from given force constants (8 atoms): 2 s on 4 vCPUs (AMD EPYC).", "Together these used 2.9 vCPU-hours."]}}